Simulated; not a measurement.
{"formula": "YNi2Ge2", "space_group": "I4/mmm", "property": "optical response and colour of a metal", "method": {"name": "r²SCAN", "program": "dft", "known_error": "In our tests on 21 metals, its reflectance near 633 nm missed the measured one by 4 percentage points in the median, but by 19 to 28 in copper, TiN and AuAl₂, and in an earlier test by 38 in VN."}, "notes": ["The spectrum is that of independent particles, without local fields or spin–orbit coupling. The free electrons' damping isn't calculated, but taken as 0.1 eV. The transitions between bands are smeared by 0.1 eV, and their lifetimes, which would smooth peaks and dips, are left out.", "A reflectance is a flat surface's at normal incidence, and the colour is that of its mirror reflection in daylight. They and ε are means over polarisations. The film is free-standing and has that mean ε, and the sunlight is AM1.5G. The sphere is far smaller than the wavelength, and a value for a range is a mean over photon energy.", "The lowest plasmon is taken as the first energy at which ε₁ rises through zero with an ε₂ under 2, or under 5 if that zero is sharp. The strongest peak of energy loss can lie far higher. Over 8 eV ε₁ often grazes zero, so the plasmon can be many eV wide, and another zero could have counted. Its energy hasn't been tested against measurement."], "structure": {"cell": {"a": 4.045, "c": 9.715}, "sites": [["Y", "2a", 0, 0, 0], ["Ni", "4d", 0, 0.5, 0.25], ["Ge", "4e", 0, 0, 0.3702]], "relaxed_in": "r²SCAN", "starting_structure": "a calculated one from the Materials Project"}, "values": {"unscreened_plasma_energy_of_free_electrons_eV": 4.96, "least_unscreened_plasma_energy_over_polarisations_eV": 4.5, "polarisation_of_plasmon_and_onset": "along c", "lowest_plasmon_eV": 16.13, "interband_onset_eV": null, "reflectance_percent": {"450 nm": 40, "550 nm": 39, "633 nm": 40, "650 nm": 42}, "permittivity_at_633_nm": {"ε1": 0.3, "ε2": 9.6}, "interband_ε2": {"0.5 eV": 54, "0.75 eV": 31, "1 eV": 20, "1.25 eV": 12, "1.5 eV": 11, "2 eV": 9.1, "3 eV": 9.7, "5 eV": 9.9}, "colour_CIELAB": {"L*": 69, "a*": 0, "b*": -1, "C*": 1}, "sunlight_absorbed_by_an_opaque_piece_percent": 45, "daylight_through_a_10_nm_film_percent": 40, "width_of_hyperbolic_range_eV": 0.0, "absorption_of_a_small_sphere_in_water_um2_per_um3": {"400 to 700 nm": 20, "700 to 1350 nm": 8.8}, "mean_interband_ε2_from_800_to_2500_nm": 23}, "ground_state": {"method": "r²SCAN", "program": "dft", "energy_above_hull_meV_per_atom": 0, "magnetic_order": "none"}, "notes_on_the_results": {"notes": ["The DFT code found the electrons' ground state again for the spectrum, with its own PAW datasets, at the structure that an earlier build had relaxed. The spectrum's ε₁ includes, at each photon energy, the part from the empty bands above those that are summed, and from the atoms' cores where their datasets allow that.", "The free electrons' plasma energy is 4.96 eV (4.5 across c and 5.8 along c). The plasmon is given for light polarised along c, where the crystal conducts best. That polarisation's ε₁ first rises through zero at 1.94 eV, but with an ε₂ of 5.3 that is too damped to count as a plasmon. The lowest zero that is sharp, or has little loss, is the plasmon at 16.13 eV.", "Up to 8 eV, the mean ε₂ of the transitions between bands has a local peak of 11 at 5.6 eV. For light polarised along c, the ε₂ of the transitions between bands is already over 1 at 0.3 eV, the lowest energy that is looked at, so no onset is given. A clear window, in which it stays under 1 just above the plasmon, is looked for only where the plasmon lies under 5 eV.", "At 633 nm, by axis, ε is 0.19 + 12i across c and 0.52 + 5.5i along c. Depending on the polarisation, it reflects 44% across c and 30% along c, a contrast of 14 points.", "Between 0.5 and 5 eV, a small sphere of it in water absorbs with its most prominent peak at 1.81 eV, where its cross-section for each volume is 22 μm² per μm³ and ε is −3.1 + 4.9i for the polarisation that absorbs most. By 5 eV that cross-section has risen further, to 40. The sphere's plasmon needs ε₁ near −3.5 and a small ε₂.", "From 6.99 eV to 7.17 eV, ε₁ is negative for one polarisation and positive for another. But to count as hyperbolic it has to be larger in size than ε₂ in both, and no such range is 0.05 eV wide. Within that stretch it comes nearest at 7.08 eV, where ε is 0.18 + 7.2i across c and −3.2 + 7.1i along c.", "ε₁ only grazes zero at the plasmon of 16.13 eV, so a small change in ε₁ would remove that crossing. At energies just above the plasmon it stays under 0.02, and it turns negative again at 16.33 eV. Its widest positive stretch after that is from 16.94 eV to the spectrum's end, at 24.00 eV."]}, "run_times": {"this_property": ["r²SCAN single point with independent-particle optics (5 atoms, 864 k-points, 41 empty bands, k·p interpolation between the k-points): 40 s on 16 vCPUs (Intel Xeon)."]}}